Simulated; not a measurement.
{"formula": "Rb3SrCd2F9", "space_group": "P-3m1", "property": "spin–orbit splittings at the band edges", "method": {"name": "r²SCAN with spin–orbit coupling", "program": "dft", "known_error": "In our tests on 11 semiconductors with no atom heavier than tellurium, r²SCAN's split-off energies were typically 5% under the measured ones (in Carrier and Wei, arXiv:cond-mat/0403409), while its gaps are usually too narrow, and its spin splittings have had only one test against measurement (Sakano et al., arXiv:1205.3005)."}, "notes": ["The bands, and so the gap, were made self-consistent with spin–orbit coupling, with no atom moved.", "The crystal has an inversion, which with time reversal keeps every level twofold, so no band's spins are split.", "The remaining notes are on the crystal's structure and ground state.", "The gap of a halide in r²SCAN is typically 25 to 35% too narrow, by our tests."], "structure": {"cell": {"a": 6.355, "c": 7.909}, "sites": [["Rb", "1a", 0, 0, 0], ["Rb", "2d", "1/3", "2/3", 0.3098], ["Sr", "1b", 0, 0, 0.5], ["Cd", "2d", "1/3", "2/3", 0.8397], ["F", "3e", 0.5, 0, 0], ["F", "6i", 0.1698, 0.8302, 0.6806]], "relaxed_in": "r²SCAN", "starting_structure": "a calculated one from the Alexandria database"}, "values": {"r²SCAN_gap_without_the_coupling_eV": 4.88, "r²SCAN_gap_with_the_coupling_eV": 4.87, "valence_top_at": "Γ", "conduction_bottom_at": "Γ", "valence_spin_splitting_meV": 0, "valence_spin_splitting_coefficient_α_eV_Å": 0, "conduction_spin_splitting_meV": 0, "conduction_spin_splitting_coefficient_α_eV_Å": 0}, "ground_state": {"method": "r²SCAN", "program": "dft", "energy_above_hull_meV_per_atom": 30, "magnetic_order": "none"}, "notes_on_the_results": {"notes": ["Without the coupling, neither edge is a threefold level that lies clear of the other bands, so no split-off energy is given."]}, "run_times": {"this_property": ["r²SCAN+SOC single point with band energies (15 atoms, 36 k-points, with a search for the band edges over many further k-points): 13 s on 16 vCPUs (Intel Xeon)."]}}